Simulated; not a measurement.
{"material": "amorphous SiO₂/largely crystalline HfO₂ with an oxide layer of 75% Al and 25% B", "family": "dipole layers between amorphous silica and largely crystalline hafnia", "design": {"dopant": "Al", "codopant": "B", "share": 25}, "added_cations_1e14_per_cm2": {"Al": 5.44, "B": 1.81}, "method": "Learned potentials made this structure. NEP89 quenched the two films, and PET-MAD relaxed them, and then, with every mass set to 25 u, melted the middle of the stack at 5000 K, held it at 3200 K for 4.5 ps, cooled it to 1400 K in 9 ps and then to 100 K, and relaxed it. r²SCAN at 500 eV (PAW, Γ point, dipole correction) then relaxed it for up to 12 steps, towards 0.12 eV/Å. Atoms tagged 0 stayed where the potentials put them, and those tagged 2 moved as one body. The undoped stacks' and crystalline oxides' values were calculated beforehand in the DFT code, with the same PAW files. A threshold shift is the vacuum step of a blank, which is the same stack with a layer of HfO₂, less this stack's.", "check_against_measurements": "This method missed its check: for six elements, differences between mean shifts were 0.32 V off, where 0.25 was allowed and predicting no change gives 0.44. That supports a large change's direction, and not its size. The other quantities are unchecked. Measured with Al alone, in other stacks: +40 mV for each 10¹⁴/cm² (Suarez-Segovia et al., IEEE Electron Device Letters), and +0.12 V for 0.56 nm of its oxide (Zheng et al., IEEE Transactions on Electron Devices, 2022). No measured shift was compared for B.", "limits": "There is no silicon channel, gate metal or fixed charge, and the layer was put at the interface by hand. The potentials have no explicit long-range electrostatics. PET-MAD's energies favour large dipoles more than r²SCAN's do, so it probably exaggerates differences between layers. The slab's free faces can set its gap. The melt's height is fixed by an assumed volume for each oxide, which the added thickness mostly repeats.", "note": "This is one small glass. Its step scatters from glass to glass by 0.6 to 1.2 V, depending on the layer, so only the mean of many is a prediction. A state's shares are as the DFT code divides it among the atoms, and another division would give other shares.", "zero_of_the_shifts": "The blank only adds HfO₂ to HfO₂, which should shift nothing, yet its vacuum step lies 0.26 ± 0.05 V from that of the stack with no layer, for an unknown cause. So the zero of these shifts is unsure by about that much, and those from the blank were mostly more negative than the measured ones.", "threshold_shift_of_all_cells_V": {"mean": 0.13, "standard_error": 0.077, "cells": 128, "mean_from_the_stack_with_no_layer": 0.394}, "r2SCAN": {"vacuum_step_hafnia_less_silica_eV": -3.059, "slab_gap_eV": 3.305, "highest_filled_state_shares": {"O": 0.95, "Si": 0.02, "Hf": 0.0, "B": 0.0, "Al": 0.02}, "lowest_empty_state_shares": {"O": 0.39, "Si": 0.0, "Hf": 0.61, "B": 0.0, "Al": 0.0}, "threshold_shift_V": 1.415, "largest_force_left_eV_per_angstrom": 0.052, "dopants": {"Al": {"effective_coordination_number": 4.3, "oxygen_bond_angstrom": 1.809, "share_of_its_oxygens_on_Si": 0.21, "share_of_its_oxygens_on_Hf": 0.58}, "B": {"effective_coordination_number": 2.98, "oxygen_bond_angstrom": 1.377, "share_of_its_oxygens_on_Si": 0.33, "share_of_its_oxygens_on_Hf": 0.5}}, "Si_O_Si_bridges": 44, "oxygens_on_one_Si": 8, "O_O_bonds": 0}, "structure_from_the_learned_potentials": {"cell_angstrom": [10.5, 10.5, 29.0], "elements": "O O O O O O Si Si Si O O O Si O Si Si Si Si O O O O O Si O O O Si O O Si O O O Si O O O Si O O Si O O O O O Si Si O Si O O O O O Si O O Si O Si O Si Si Si O O Si O O O O Hf Hf O Hf Hf O O Hf O O O Hf O O O O O O O Hf O Hf O O O O O Hf Hf O O O Hf Hf Hf O Hf O Hf O O O Hf O Hf O O O O O Hf O O O O O Hf O O Hf O Hf O O O Hf O O Hf Hf O O O B O O O Al O Al O Al Al Al O O O O B Al O", "tags": "11001100000011010001100001110101101101101100000100001011100001010101011112222112122221212122212121222122211211112112121221211112221211111111221211111111111111111111", "positions_angstrom": [[0.868, 5.416, 11.996], [3.225, 5.285, 10.858], [2.245, 6.961, 6.254], [9.739, 0.756, 5.467], [1.692, 0.569, 11.034], [6.244, 10.286, 10.855], [4.377, 3.445, 7.035], [8.325, 4.834, 6.816], [2.793, 5.748, 7.182], [3.972, 4.904, 6.403], [1.731, 2.239, 9.105], [9.006, 8.667, 5.795], [5.21, 1.401, 14.488], [4.059, 9.028, 13.268], [6.05, 4.673, 9.043], [7.055, 0.517, 12.094], [5.438, 9.182, 6.871], [8.047, 7.608, 6.592], [8.058, 1.578, 7.238], [1.251, 1.882, 13.354], [3.991, 7.787, 10.843], [2.16, 9.079, 8.004], [0.265, 2.458, 7.044], [9.608, 6.411, 8.826], [4.755, 3.789, 8.595], [6.913, 3.963, 10.22], [3.05, 6.618, 13.066], [0.924, 9.765, 11.457], [3.973, 8.956, 6.196], [9.164, 4.044, 11.68], [6.451, 1.424, 7.116], [7.782, 1.825, 11.448], [2.726, 4.089, 13.304], [10.213, 9.863, 7.674], [9.755, 5.552, 11.866], [3.209, 2.44, 11.486], [1.187, 9.284, 5.597], [5.546, 6.06, 9.674], [2.729, 2.495, 13.05], [9.506, 5.06, 7.928], [9.425, 6.234, 10.41], [2.438, 5.325, 12.297], [5.422, 9.258, 8.515], [1.712, 4.614, 7.654], [3.032, 2.526, 6.922], [6.487, 8.022, 6.465], [5.645, 2.652, 6.404], [3.999, 6.421, 9.972], [9.346, 2.083, 6.378], [3.34, 6.514, 8.495], [2.411, 8.58, 6.469], [6.914, 4.845, 7.662], [5.901, 1.075, 13.091], [8.411, 7.38, 8.201], [0.167, 9.35, 10.108], [8.079, 10.149, 12.938], [2.678, 1.523, 10.252], [0.404, 7.352, 8.598], [8.251, 6.157, 5.879], [1.647, 2.975, 7.676], [6.047, 0.08, 6.312], [3.288, 8.043, 12.3], [5.942, 1.275, 8.649], [7.667, 3.432, 11.573], [10.173, 9.781, 6.053], [5.374, 0.044, 9.522], [8.738, 3.546, 5.894], [3.852, 0.548, 9.75], [0.667, 8.96, 8.618], [6.95, 3.836, 12.981], [1.787, 8.525, 11.947], [3.661, 1.745, 14.143], [9.176, 7.16, 18.786], [1.951, 4.409, 22.0], [8.948, 4.403, 22.007], [0.199, 0.268, 21.709], [0.205, 6.992, 23.102], [7.296, 8.343, 19.288], [8.934, 9.455, 19.876], [7.202, 5.518, 21.722], [7.063, 4.18, 14.891], [7.202, 0.269, 21.716], [5.454, 5.849, 23.533], [0.184, 2.989, 21.518], [3.701, 1.74, 23.102], [3.956, 6.523, 18.452], [1.949, 0.6, 23.519], [0.722, 1.73, 17.377], [5.448, 3.037, 23.486], [1.921, 9.543, 19.846], [1.96, 8.292, 23.465], [3.718, 8.242, 21.513], [0.196, 1.741, 23.101], [1.452, 6.754, 16.664], [3.709, 6.994, 23.101], [0.161, 4.518, 17.951], [8.955, 8.29, 23.479], [6.773, 6.528, 18.632], [1.955, 5.853, 23.525], [1.943, 3.039, 23.468], [5.455, 9.654, 21.997], [0.142, 8.387, 19.348], [8.951, 0.594, 23.526], [3.704, 0.269, 21.707], [5.459, 8.291, 23.476], [7.274, 2.788, 19.406], [9.365, 1.672, 16.423], [5.454, 4.404, 22.009], [3.736, 9.412, 17.996], [3.585, 2.815, 19.383], [1.958, 4.164, 19.837], [5.37, 5.172, 17.996], [5.446, 0.594, 23.524], [8.615, 5.926, 16.059], [5.19, 7.796, 15.572], [7.198, 1.74, 23.109], [3.857, 1.294, 18.063], [8.95, 9.654, 22.0], [3.552, 4.101, 17.812], [8.958, 5.847, 23.53], [3.709, 2.99, 21.52], [10.088, 8.347, 14.95], [3.706, 5.516, 21.717], [2.052, 0.29, 18.038], [6.554, 9.456, 17.723], [5.411, 9.188, 19.894], [8.938, 1.961, 18.512], [8.942, 3.038, 23.484], [7.197, 2.987, 21.523], [1.953, 9.658, 21.993], [0.6, 9.284, 17.598], [0.201, 5.515, 21.716], [3.484, 8.138, 19.457], [1.846, 1.647, 19.595], [0.208, 2.912, 19.245], [8.948, 4.144, 19.881], [8.714, 3.251, 15.567], [6.037, 1.312, 19.256], [2.015, 5.55, 18.055], [7.152, 4.048, 17.796], [0.199, 8.24, 21.516], [7.207, 6.994, 23.108], [8.758, 5.398, 17.904], [7.208, 8.239, 21.518], [5.221, 10.452, 15.399], [5.402, 4.008, 19.794], [0.439, 0.837, 13.608], [0.132, 10.28, 12.775], [2.43, 9.312, 15.644], [1.672, 7.001, 19.449], [6.74, 9.564, 15.956], [9.153, 6.312, 13.134], [8.976, 9.773, 14.433], [7.699, 8.542, 14.961], [1.011, 8.342, 16.008], [8.596, 7.046, 14.633], [5.174, 10.478, 18.456], [5.488, 5.414, 16.002], [5.894, 2.598, 15.314], [10.222, 0.706, 14.77], [8.069, 0.272, 15.89], [5.777, 6.594, 15.259], [4.026, 9.053, 15.003], [6.751, 6.282, 14.356]]}, "structure_after_r2SCAN": {"cell_angstrom": [10.5, 10.5, 29.0], "elements": "O O O O O O Si Si Si O O O Si O Si Si Si Si O O O O O Si O O O Si O O Si O O O Si O O O Si O O Si O O O O O Si Si O Si O O O O O Si O O Si O Si O Si Si Si O O Si O O O O Hf Hf O Hf Hf O O Hf O O O Hf O O O O O O O Hf O Hf O O O O O Hf Hf O O O Hf Hf Hf O Hf O Hf O O O Hf O Hf O O O O O Hf O O O O O Hf O O Hf O Hf O O O Hf O O Hf Hf O O O B O O O Al O Al O Al Al Al O O O O B Al O", "tags": "11001100000011010001100001110101101101101100000100001011100001010101011112222112122221212122212121222122211211112112121221211112221211111111221211111111111111111111", "positions_angstrom": [[0.756, 5.484, 12.074], [3.113, 5.322, 10.877], [2.245, 6.961, 6.254], [9.739, 0.756, 5.467], [1.826, 0.443, 11.094], [6.06, 10.302, 10.861], [4.377, 3.445, 7.035], [8.325, 4.834, 6.816], [2.793, 5.748, 7.182], [3.972, 4.904, 6.403], [1.731, 2.239, 9.105], [9.006, 8.667, 5.795], [4.927, 1.517, 14.386], [3.785, 9.191, 13.133], [6.05, 4.673, 9.043], [6.874, 0.534, 12.055], [5.438, 9.182, 6.871], [8.047, 7.608, 6.592], [8.058, 1.578, 7.238], [0.954, 1.994, 13.257], [3.873, 7.806, 10.812], [2.16, 9.079, 8.004], [0.265, 2.458, 7.044], [9.608, 6.411, 8.826], [4.755, 3.789, 8.595], [6.965, 3.927, 10.135], [2.986, 6.669, 13.074], [0.846, 9.758, 11.426], [3.973, 8.956, 6.196], [9.131, 3.977, 11.685], [6.451, 1.424, 7.116], [7.688, 1.808, 11.469], [2.569, 4.124, 13.315], [10.213, 9.863, 7.674], [9.657, 5.512, 11.838], [3.031, 2.522, 11.443], [1.187, 9.284, 5.597], [5.504, 6.01, 9.761], [2.462, 2.548, 12.968], [9.506, 5.06, 7.928], [9.384, 6.198, 10.392], [2.335, 5.378, 12.314], [5.422, 9.258, 8.515], [1.712, 4.614, 7.654], [3.032, 2.526, 6.922], [6.487, 8.022, 6.465], [5.645, 2.652, 6.404], [3.95, 6.408, 9.982], [9.346, 2.083, 6.378], [3.34, 6.514, 8.495], [2.411, 8.58, 6.469], [6.914, 4.845, 7.662], [5.77, 1.129, 13.097], [8.411, 7.38, 8.201], [0.114, 9.421, 10.059], [7.859, 10.059, 12.81], [2.634, 1.511, 10.238], [0.404, 7.352, 8.598], [8.251, 6.157, 5.879], [1.647, 2.975, 7.676], [6.047, 0.08, 6.312], [3.122, 8.072, 12.23], [5.942, 1.275, 8.649], [7.62, 3.415, 11.517], [10.173, 9.781, 6.053], [5.306, 0.06, 9.472], [8.738, 3.546, 5.894], [3.806, 0.612, 9.644], [0.667, 8.96, 8.618], [6.773, 3.908, 12.817], [1.57, 8.428, 11.931], [3.368, 1.704, 14.002], [8.665, 7.224, 18.417], [1.421, 4.427, 21.646], [8.418, 4.421, 21.652], [-0.331, 0.286, 21.354], [-0.326, 7.011, 22.747], [6.793, 8.352, 18.978], [8.422, 9.488, 19.544], [6.672, 5.536, 21.367], [6.707, 4.357, 14.682], [6.672, 0.287, 21.361], [4.923, 5.867, 23.178], [-0.347, 3.008, 21.163], [3.17, 1.758, 22.747], [3.463, 6.528, 18.19], [1.419, 0.618, 23.164], [0.237, 1.804, 17.1], [4.918, 3.055, 23.131], [1.408, 9.585, 19.491], [1.429, 8.311, 23.11], [3.188, 8.26, 21.159], [-0.335, 1.759, 22.746], [1.138, 6.817, 16.273], [3.179, 7.013, 22.746], [-0.326, 4.593, 17.64], [8.425, 8.308, 23.124], [6.279, 6.527, 18.355], [1.425, 5.871, 23.17], [1.413, 3.058, 23.113], [4.924, 9.673, 21.642], [-0.37, 8.438, 18.991], [8.421, 0.613, 23.172], [3.174, 0.287, 21.352], [4.929, 8.309, 23.122], [6.753, 2.824, 19.057], [8.89, 1.737, 16.142], [4.924, 4.422, 21.655], [3.269, 9.422, 17.649], [3.1, 2.843, 19.018], [1.468, 4.194, 19.492], [4.867, 5.216, 17.638], [4.916, 0.612, 23.17], [8.105, 5.913, 15.777], [4.897, 8.033, 15.341], [6.668, 1.759, 22.754], [3.353, 1.319, 17.697], [8.42, 9.672, 21.645], [3.062, 4.126, 17.447], [8.427, 5.865, 23.176], [3.178, 3.008, 21.166], [9.762, 8.362, 14.65], [3.176, 5.535, 21.362], [1.564, 0.327, 17.673], [6.114, 9.5, 17.47], [4.884, 9.231, 19.564], [8.44, 2.008, 18.22], [8.412, 3.056, 23.13], [6.666, 3.006, 21.169], [1.422, 9.677, 21.639], [0.124, 9.308, 17.246], [-0.33, 5.534, 21.361], [2.967, 8.173, 19.108], [1.369, 1.682, 19.264], [-0.259, 2.949, 18.905], [8.418, 4.203, 19.536], [8.32, 3.342, 15.332], [5.489, 1.371, 18.91], [1.534, 5.584, 17.683], [6.638, 4.084, 17.453], [-0.332, 8.258, 21.161], [6.676, 7.013, 22.753], [8.251, 5.424, 17.639], [6.678, 8.257, 21.164], [4.847, 10.603, 15.331], [4.887, 4.043, 19.456], [0.158, 0.916, 13.463], [-0.038, 10.355, 12.631], [1.998, 9.516, 15.403], [1.137, 7.045, 19.057], [6.306, 9.545, 15.707], [8.89, 6.248, 13.024], [8.655, 9.79, 14.326], [7.416, 8.546, 14.887], [0.657, 8.406, 15.686], [8.248, 7.085, 14.392], [4.686, 10.509, 18.094], [5.03, 5.632, 15.695], [5.495, 2.8, 15.159], [9.864, 0.766, 14.587], [7.624, 0.321, 15.645], [5.392, 6.786, 14.956], [3.634, 9.272, 14.846], [6.343, 6.446, 14.048]]}, "run_times": ["melt and quench of 2 cells with the learned potential PET-MAD, 64 runs (164 atoms): 2,180 to 7,327 s each on 4 vCPUs (AMD EPYC, Intel Xeon).", "r²SCAN relaxation, 128 runs (164 atoms): 112 to 1,046 s each on 16 vCPUs (AMD EPYC, Intel Xeon).", "HSE06 single point, 4 runs (164 atoms): 366 to 703 s each on 16 vCPUs (AMD EPYC)."]}